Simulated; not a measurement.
{"formula": "HfRh3", "space_group": "Pm-3m", "property": "sound speeds, the Debye temperature, and rough estimates of the thermal conductivity", "method": {"name": "Christoffel's equation for sound, starting from the crystal as relaxed in PBE", "program": "dft", "run_in": "PBE", "by_quantity": ["Debye temperature, longitudinal speed of sound, transverse speed of sound: PBE, from the elastic constants"], "in_general": "The elastic constants, from strained cells in the ground state's own method, give the speeds and the Debye temperature. Cahill's model gives the conductivity of a glass, and Slack's formula a rough one for the crystal, with no scattering calculated and the anharmonicity guessed from Poisson's ratio. In our test on 51 measured crystals, with r²SCAN's elastic constants, Slack's was typically off by a factor of 2.6, either way. The ground state's own program gives the stresses. Our own scripts fit the elastic constants to them, and apply the published formulas."}, "structure": {"cell": {"a": 3.946}, "sites": [["Hf", "1a", 0, 0, 0], ["Rh", "3c", 0, 0.5, 0.5]], "relaxed_in": "PBE", "starting_structure": "a measured one from the Crystallography Open Database"}, "values": {"longitudinal_sound_speed_of_a_polycrystal_in_km/s": 5.32, "shear_sound_speed_of_a_polycrystal_in_km/s": 2.96, "Debye_mean_of_the_sound_speeds_in_km/s": 3.27, "highest_sound_speed_in_any_direction_in_km/s": 5.65, "lowest_sound_speed_in_any_direction_in_km/s": 2.43, "acoustic_impedance_of_a_polycrystal_in_MRayl": 70.1, "Debye_temperature_from_the_elastic_constants_in_K": 391, "least_lattice_thermal_conductivity_at_300_K_by_Cahill's_model_in_W/(m_K)": 0.9, "lattice_thermal_conductivity_at_300_K_by_Slack's_formula_in_W/(m_K)": null}, "notes_on_the_results": {"notes": ["Sound, from the elastic constants by the DFT code's PBE: in a polycrystal 5.32 km/s lengthwise and 2.96 in shear, from a bulk modulus of 220 GPa, a shear modulus of 115 GPa and a density of 13.17 g/cm³. Its acoustic impedance is 70.1 MRayl.", "The three waves' speeds in km/s are 4.95, 3.37 and 3.37 along a. Over all directions they range from 2.43 to 5.65.", "Debye temperature: 391 K, from a mean speed of 3.27 km/s, which is over the single crystal's directions and weights the slowest waves most.", "Cahill's model gives 0.90 W/(m K) at 300 K for the conductivity that its lattice would have as a glass, which is roughly the least that it could have.", "In PBE it is a metal, whose electrons carry and scatter heat, so Slack's estimate is left out."]}, "run_times": {"this_calculation": ["PBE relaxation in a fixed cell for the elastic constants, 2 runs (4 atoms, 19×19×19 k-mesh, 1 step): 7 to 8 s each on 16 vCPUs (AMD EPYC)."]}}